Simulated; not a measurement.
{"what": "The least recoil energy that knocks SiF₃ off a surface, as in sputtering and in the ion step of plasma atomic layer etching", "surface": "a rearranged form of amorphous SiO₂ with OH, then modified (added HF: 8 in the cell, or 5.5 per nm²)", "kick": "It's given to the group SiF₃, led by its Si, along the outward normal. All its atoms get the same velocity, whereas a real collision usually hits one. Of a recoil of the Si alone, only 33% would be the motion of the group as a whole, so its threshold could be quite different.", "series": "Other records change the material, its ending, the modifier, its coverage, the kicked atoms or the angle.", "method": "Born–Oppenheimer molecular dynamics in plane-wave PAW DFT, with r²SCAN in VASP, a cutoff of 400 eV and no dipole correction. It has Γ alone, Gaussian smearing of 0.08 eV, whose free energy it follows, and the PAW files F, H, O and Si.", "search": "The kicked atoms are given one common velocity, and the rest start still, at 0 K. Velocity Verlet moves them on VASP's forces, with no thermostat and a time step that keeps each move under about 0.1 Å. As bonds stretch, the electrons are solved again from spin-polarised starts, and a lower state is taken. A trial near the threshold then goes back to about where that state became the lower. The energy that it still gains is added to the outward motion of the kicked atoms and their ligands. A trial ends once the leading atom has turned back, or has come clear, with whatever it carries, by 2.5 Å more than the covalent radii's sum and at least 4 Å, or by 0.8 Å less once it's over the whole slab and pulled by under 0.2 eV/Å. One that does neither in 1.6 ps or 700 steps, or that nears the slab's next image, counts as not leaving. One that is clear counts as leaving if it has energy to spare. That is its kinetic energy along the normal, less the binding that remains and the numerical drift of the total energy, of which a hot molecule, or one with atoms that weren't kicked, is charged only its rise's share. The binding comes from the slab and the fragment calculated apart, each neutral and as it stands. Kicks are tried until one that takes it off and one that doesn't lie within 6%. That assumes that a stronger kick never does less, which can fail where the atom runs into others or can take them with it. Where that seemed likely, a weaker kick was tried too.", "limits": "This is one site and one direction, and counts only the first flight. What leaves is taken to be neutral, and the electrons stay in their lowest state that was found. Their total spin is free to change, which a real flight may be too quick for, and would then cost more. There are no vibrations, which would spread the threshold, and no spin–orbit coupling, which would lower it for a heavy open-shell atom. It isn't the ion energy at which sputtering begins, since an ion passes on only part of its energy, and that has to be turned outwards.", "check_against_measurements": "Three thresholds in r²SCAN were checked against electron-beam damage. A threshold's largest part is the energy to free an atom, which was checked by 24 elements' cohesive energies, without zero-point or spin–orbit terms. In r²SCAN those are a mean of 0.36 eV (6%) off, and the differences between elements 0.51 eV (25%), of which 94% have the right sign. The three thresholds meet the marks that were set beforehand, and those differences miss theirs, of 20%. Neither check has a surface of this sort, so it's unchecked.", "slab": "F₈H₂₀O₆₀Si₂₉, over 145 Å². The slab was cut from a glass that the learned potential PET-MAD-S 1.6 quenched from the melt, and that r²SCAN+rVV10 relaxed to zero stress. Its lower part is held, and the cut bonds there are capped with H or OH. That potential chose which silanols to condense, and annealed the top, and r²SCAN+rVV10 then chose among several forms. This is one patch of 1.5 nm² of one glass, whose sites differ from each other and from other patches'. It has strained small rings, and hollows about 5 Å deep. All that, and any count in its name, describes the surface as it was first made. A further search with nothing added, on learned potentials and then in DFT, found a rearranged form, which is the start here. Its energy against the first, in eV a cell, is -1.62 in r²SCAN+rVV10, -2.00 in RPBE and -1.62 in rev-vdW-DF2. Back bonds broken: 3 Si–O. New ones: 2 Si–O. A real surface needn't have this form. The modified layer is the lowest, in r²SCAN+rVV10 in our DFT code, of those that learned potentials proposed after 9,639 trial structures. A plasma leaves a layer that is less ordered, and often thicker. Its lattice is r²SCAN+rVV10's, from our DFT code. Its free atoms were relaxed in r²SCAN in VASP, to a largest force of 0.04 eV/Å.", "threshold_in_r²SCAN": {"eV": 23.1, "between_eV": [22.5, 23.74], "found": "as the middle of those two kicks, to within 2.7%", "the_Si_leaves_just_above_it_as": "SiF₃", "ratio_to_the_frozen_removal_energy": 2.3}, "doubts": ["Some of these results are doubtful; see the notes after them."], "the_kicked_atoms": {"about": "In r²SCAN, before the kick. Bonds are judged by distance, up to 1.25 times the covalent radii's sum, but none is counted between a compound's cations, and only one for an H on a non-metal. Bader's charges scatter by about 0.1 e between like atoms.", "kicked_mass_Da": 85.1, "depth_of_the_Si_under_the_highest_atom_Å": 1.77, "bonds_to_the_rest_Å": {"Si–O": [1.65, 1.66]}, "bonds_within_the_group_Å": {"Si–F": [1.62, 1.69, 1.74]}, "Bader_charges_e": {"the_kicked_Si": 3.27, "the_whole_group": 0.73, "mean_of_the_atoms_that_hold_it": {"O": -1.6}}, "the_slab's_gap_on_these_k_points_eV": 6.51}, "frozen_removal_energy": {"about": "The energy to take the kicked atoms far away with every atom frozen, theirs and the slab's, as single points on the r²SCAN structure. The slab and the free atoms are each neutral, and each the lowest that a few starting spins led to. The other methods start from r²SCAN's electronic states, and only rVV10 has long-range dispersion. Nothing relaxes, so it's more than a desorption energy.", "eV": {"r²SCAN": 10.07, "r²SCAN+rVV10": 10.36, "PBEsol": 9.61, "RPBE": 8.03, "HSE06": 9.99}, "the_methods": "agree that it costs energy", "spread_eV": 2.32, "spread_%_of_r²SCAN's": 23.1, "moments_in_r²SCAN_μB": {"free SiF₃": 1, "the slab that is left": 1.0}}, "trials_in_r²SCAN": [{"kick_eV": 14.4, "outcome": "the Si turned back", "after_fs": 169, "steps_calculated": 113, "highest_rise_of_the_group's_centre_Å": 2.84, "drift_of_the_total_energy_%_of_the_kick": 2.1}, {"kick_eV": 18.0, "outcome": "the Si turned back", "after_fs": 167, "steps_calculated": 114, "highest_rise_of_the_group's_centre_Å": 3.45, "drift_of_the_total_energy_%_of_the_kick": 1.7}, {"kick_eV": 22.5, "outcome": "SiF₃O comes clear, but would fall back", "after_fs": 231, "steps_calculated": 209, "highest_rise_of_the_group's_centre_Å": 4.93, "kinetic_energy_along_the_normal_eV": 0.21, "binding_that_remains_eV": 2.9, "spare_eV": -2.86, "drift_of_the_total_energy_%_of_the_kick": 2.7}, {"kick_eV": 23.74, "outcome": "SiF₃ leaves", "after_fs": 127, "steps_calculated": 92, "highest_rise_of_the_group's_centre_Å": 5.33, "kinetic_energy_along_the_normal_eV": 4.47, "binding_that_remains_eV": 0.04, "spare_eV": 4.34, "gained_by_changes_of_spin_state_eV": 0.01, "drift_of_the_total_energy_%_of_the_kick": 0.6}, {"kick_eV": 24.99, "outcome": "SiF₃ leaves", "after_fs": 114, "steps_calculated": 87, "highest_rise_of_the_group's_centre_Å": 5.45, "kinetic_energy_along_the_normal_eV": 6.67, "binding_that_remains_eV": 0.01, "spare_eV": 6.62, "gained_by_changes_of_spin_state_eV": 0.02, "drift_of_the_total_energy_%_of_the_kick": 0.3}], "the_slowest_flight_that_left": {"about": "In r²SCAN, after the kick of 23.74 eV. The rise, the kinetic energy and the pull are along the normal, for the centre of mass of the kicked atoms with any ligands that hung on them, less any that have broken away. Their moment is that within the PAW spheres, which hold only part of it.", "columns": ["fs", "rise_Å", "kinetic_energy_eV", "the_cell's_potential_energy_eV", "pull_back_eV_per_Å", "moment_μB"], "rows": [[7.34, 0.53, 21.52, 2.04, 6.97, 0.0], [14.55, 1.01, 17.93, 4.67, 7.4, 0.0], [22.77, 1.51, 14.47, 7.02, 6.48, 0.0], [32.82, 2.05, 11.18, 9.38, 5.85, 0.0], [42.44, 2.5, 8.66, 10.43, 5.3, 0.0], [55.77, 3.04, 6.05, 11.29, 4.2, 0.0], [69.27, 3.51, 4.72, 12.67, 1.76, 0.28], [84.94, 4.01, 4.28, 13.06, 0.27, 0.36], [101.28, 4.52, 4.32, 13.64, -0.47, 0.47], [117.78, 5.04, 4.47, 14.02, -0.08, 0.5]], "hardest_pull_eV_per_Å": 7.61, "at_a_rise_of_Å": 0.78, "as_SiF₃_comes_clear": {"angle_from_the_normal_deg": 22, "kinetic_energy_of_its_sideways_motion_eV": 0.73, "kinetic_energy_of_its_rotation_and_vibration_eV": 1.76, "kinetic_energy_of_the_slab_eV": 3.46, "largest_move_of_an_atom_of_the_slab_Å": 2.25}}, "tests_of_the_method": {"The frozen removal energy in r²SCAN on a shifted 2×2 mesh": {"eV": 10.07, "difference_eV": 0.0, "difference_%": 0.0}}, "structure": {"about": "In Å, with atoms counted from 0.", "cell": [[12.048, 0.0, 0.0], [-0.184, 12.041, 0.0], [0.0, 0.0, 25.6]], "symbols": ["O", "Si", "Si", "Si", "O", "Si", "O", "O", "O", "O", "O", "O", "O", "O", "O", "O", "Si", "Si", "Si", "Si", "Si", "O", "O", "O", "O", "O", "H", "H", "O", "O", "H", "H", "H", "H", "Si", "Si", "O", "O", "O", "O", "O", "Si", "O", "O", "Si", "O", "O", "O", "Si", "O", "Si", "O", "Si", "Si", "Si", "Si", "O", "O", "O", "Si", "O", "O", "O", "O", "Si", "O", "O", "O", "O", "Si", "O", "O", "O", "O", "Si", "O", "Si", "O", "Si", "Si", "O", "Si", "Si", "O", "O", "O", "Si", "O", "O", "O", "O", "O", "O", "O", "O", "F", "H", "H", "H", "H", "H", "H", "F", "H", "F", "F", "H", "H", "H", "H", "H", "F", "H", "F", "F", "F", "H"], "positions": [[8.161, 3.645, 3.092], [6.606, 3.958, 3.436], [6.571, 8.685, 3.449], [0.771, 0.764, 3.654], [7.192, 10.182, 3.744], [9.444, 3.98, 4.027], [5.076, 8.57, 4.086], [7.549, 7.546, 4.092], [5.941, 2.668, 4.148], [2.237, 0.405, 4.21], [6.488, 5.182, 4.481], [9.145, 0.083, 4.704], [11.695, 0.874, 4.784], [9.067, 5.368, 4.81], [3.884, 10.753, 4.875], [9.703, 2.679, 4.951], [7.654, 6.183, 4.968], [7.948, 10.878, 5.0], [10.2, 1.178, 5.301], [4.285, 9.267, 5.312], [3.326, 0.06, 5.346], [8.806, 9.659, 5.647], [2.968, 8.441, 5.835], [6.863, 11.426, 6.101], [5.329, 9.28, 6.562], [2.308, 11.819, 6.685], [5.891, 4.253, 2.189], [6.495, 8.504, 2.0], [0.771, 2.226, 2.933], [0.269, 11.59, 2.618], [10.634, 4.226, 3.212], [2.94, 4.14, 3.884], [1.397, 2.37, 2.221], [11.44, 11.547, 2.236], [2.907, 4.263, 5.36], [5.317, 2.526, 5.637], [4.447, 1.172, 5.646], [2.806, 5.84, 5.67], [4.309, 3.74, 5.973], [1.706, 3.453, 6.123], [7.385, 6.419, 6.549], [2.914, 7.065, 6.691], [6.516, 2.606, 6.708], [10.238, 1.079, 6.92], [9.168, 9.548, 7.238], [4.281, 7.065, 7.577], [10.655, 10.07, 7.566], [11.575, 3.201, 7.612], [1.147, 3.199, 7.635], [9.075, 8.012, 7.708], [7.011, 11.538, 7.712], [8.889, 3.171, 7.895], [5.105, 8.417, 7.944], [7.779, 7.077, 7.963], [10.275, 2.312, 7.987], [7.422, 2.462, 8.032], [1.682, 6.971, 7.731], [7.798, 0.904, 8.191], [8.087, 10.394, 8.119], [2.088, 0.208, 8.178], [1.735, 1.799, 8.225], [0.617, 11.383, 8.592], [6.541, 7.97, 8.516], [1.584, 4.444, 8.579], [11.449, 10.41, 8.933], [5.562, 11.431, 8.369], [4.255, 9.322, 8.999], [8.18, 6.042, 9.142], [3.109, 11.817, 9.159], [1.47, 5.995, 9.012], [6.598, 2.988, 9.307], [-0.14, 9.032, 9.642], [10.437, 1.762, 9.496], [10.49, 11.193, 9.987], [4.427, 10.905, 9.387], [12.078, 6.375, 9.642], [5.501, 12.26, 11.842], [9.904, 7.514, 10.564], [10.726, 0.643, 10.608], [8.799, 6.325, 10.612], [2.693, 8.2, 12.019], [6.501, 2.938, 10.925], [3.306, 6.812, 11.452], [4.862, 11.041, 10.916], [5.497, 1.816, 11.478], [11.761, -6.539, 13.048], [11.513, 7.682, 10.427], [4.171, 9.758, 13.614], [2.615, 6.274, 10.121], [6.39, 8.842, 13.228], [9.667, 0.777, 11.825], [8.288, 10.151, 11.84], [9.457, 5.026, 11.288], [7.99, 2.894, 11.59], [12.167, 7.782, 11.917], [12.182, 0.923, 11.173], [4.098, 10.73, 13.399], [8.834, 9.553, 11.31], [12.438, -7.223, 13.111], [7.797, 10.724, 11.213], [5.22, 9.379, 13.422], [7.084, 9.411, 12.798], [3.193, 5.687, 12.558], [3.554, 9.256, 13.014], [4.838, 7.104, 11.206], [5.945, 4.361, 11.347], [13.746, 8.211, 12.075], [12.171, -5.078, 12.472], [8.925, 4.19, 11.416], [11.039, -6.891, 12.487], [9.248, -0.05, 12.131], [4.143, 12.233, 12.843], [6.362, 8.031, 12.696], [6.941, 12.214, 10.871], [6.415, 11.801, 13.1], [7.636, 6.912, 11.528], [8.493, 2.051, 11.688]], "held_atoms": [0, 1, 2, 3, 4, 5, 6, 7, 8, 9, 10, 11, 12, 13, 14, 15, 16, 17, 18, 19, 20, 21, 22, 23, 24, 25, 26, 27, 28, 29, 30, 31, 32, 33], "kicked_atoms": [76, 111, 113, 114], "direction_of_the_kick": [0, 0, 1], "moves_of_over_0.2_Å_by_the_end_of_the_trial_at_23.74_eV": {"Si 35": [0.03, -0.08, 0.25], "O 42": [-0.52, -0.28, 0.83], "O 43": [-0.23, 0.15, 0.02], "O 47": [-0.2, 0.03, 0.12], "O 51": [-0.3, -0.16, 0.72], "Si 54": [-0.22, 0.01, 0.2], "Si 55": [-0.2, -0.38, 0.64], "O 57": [0.07, -0.27, 0.13], "O 61": [0.16, -0.11, 0.08], "O 68": [0.21, 0.07, -0.1], "O 70": [0.3, -1.06, 0.97], "Si 76": [0.56, 1.36, 5.64], "Si 81": [0.25, -0.57, 1.0], "O 83": [0.14, -0.17, 0.11], "O 84": [1.42, -0.34, 1.71], "O 87": [0.2, -0.33, 0.27], "O 89": [0.06, -0.47, -0.07], "O 90": [-0.04, -0.25, -0.03], "O 91": [-0.45, 0.2, -0.36], "O 93": [0.28, 0.13, 0.6], "H 96": [-0.37, -1.3, -0.25], "H 97": [-0.8, 0.44, -0.71], "H 99": [-0.92, -0.1, 0.16], "H 100": [0.34, -0.28, -0.03], "H 101": [0.0, -0.57, -0.24], "H 103": [0.88, 0.9, 1.5], "F 105": [-0.58, -1.3, 0.8], "H 110": [-0.24, -0.19, -0.28], "F 111": [1.27, 1.52, 3.25], "H 112": [-0.3, -0.32, -0.15], "F 113": [-0.45, -0.1, 6.55], "F 114": [-1.36, 1.9, 5.72], "H 116": [0.39, 0.2, 0.45]}}, "notes_on_the_results": {"doubts": ["At 22.5 eV, SiF₃O came clear with no moment, though it has an odd number of electrons when neutral. So it's probably an ion there, and the binding that remains, 2.90 eV (13% of the kick), includes the cost of making it neutral. As an ion, it may leave after a weaker kick."]}, "run_times": ["r²SCAN relaxation in VASP (117 atoms): 788 s on 32 vCPUs (AMD EPYC).", "single point in VASP (r²SCAN), 7 runs (112 to 117 atoms): 78 to 1,354 s each on 32 vCPUs (AMD EPYC, Intel Xeon).", "single points of a free atom or molecule in VASP, in several spin states (r²SCAN), 4 runs (4 to 5 atoms): 52 to 72 s each on 16 vCPUs (AMD EPYC, Intel Xeon).", "a leg of a r²SCAN trajectory in VASP, 13 runs (117 atoms): 926 to 5,060 s each on 32 vCPUs (AMD EPYC, Intel Xeon).", "single points in VASP (r²SCAN, r²SCAN+rVV10, PBEsol, RPBE), 2 runs (113 to 117 atoms): 171 to 278 s each on 32 vCPUs (Intel Xeon).", "single points of a free atom or molecule in VASP, in several spin states (r²SCAN, r²SCAN+rVV10, PBEsol, RPBE) (4 atoms): 70 s on 16 vCPUs (Intel Xeon).", "r²SCAN single point in VASP, with Bader's charges by critic2 (117 atoms): 95 s on 32 vCPUs (AMD EPYC).", "single points in VASP (r²SCAN, HSE06), 2 runs (113 to 117 atoms): 468 to 698 s each on 32 vCPUs (AMD EPYC).", "single points of a free atom or molecule in VASP, in several spin states (r²SCAN, HSE06) (4 atoms): 62 s on 16 vCPUs (Intel Xeon)."]}